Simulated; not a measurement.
{"formula": "CrGeSbO6", "space_group": "P4_2nm", "property": "magnetic ordering temperature, exchange couplings and magnons", "method": {"name": "r²SCAN+U (U = 1 eV on Cr) fit to collinear orders' energies, with a classical Monte Carlo", "program": "The DFT code and UppASD 6.0.2", "known_error": "On oxides and fluorides with a U it was mostly too low, and came within a quarter of the measured ordering temperature for 7 of 9 in our first test but only 1 of 11 in a second, where it gave 0.1 to 2 times the measured one, and it was far too high for a ferromagnetic iodide."}, "notes": ["These values belong to the calculated collinear order, which may well not be the real one, and another order would have others.", "The couplings are from the energies of collinear orders, with the relaxed crystal held. 14 runs were made, in cells of up to 36 atoms. The k-meshes have 24 to 75 points.", "The model leaves out anisotropy, which can hold a collinear order against a small gain.", "The Curie–Weiss temperature is much rougher than an ordering temperature, and can have the wrong sign where couplings compete.", "A coupling's neighbours are the number of such pairs that an atom of its first site has, on average.", "With the same couplings, quantum spins S would have mean-field and Curie–Weiss temperatures (S + 1)/S times as large as these classical ones.", "With a U the couplings and magnons may still be too strong. Classical spins order too low, which can hide that in the temperature.", "The values leave out spin–orbit coupling.", "The remaining notes are on the crystal's structure and ground state.", "In our tests on oxides, the gap in r²SCAN with a U missed measured ones by 0.5 eV on average, and was about as often too wide as too narrow.", "r²SCAN+U can choose the wrong magnetic order, or give one to a crystal that really has none."], "caution": "Some of these results are doubtful; see the notes after them.", "values": {"neel_temperature_K": null, "mean_field_temperature_K": null, "curie_weiss_temperature_K": -11, "model_keeps_the_order": false, "magnon_bandwidth_meV": null, "mean_spins_with_what_they_induce_μB": {"Cr": 3.0}, "chief_couplings": [{"pair": "Cr–Cr", "distance_Å": 4.54, "neighbours": 4, "spins": "half opposed", "J_meV": -0.04}, {"pair": "Cr–Cr", "distance_Å": 5.52, "neighbours": 4, "spins": "half opposed", "J_meV": -0.25}, {"pair": "Cr–Cr", "distance_Å": 5.52, "neighbours": 4, "spins": "half opposed", "J_meV": -0.07}, {"pair": "Cr–Cr", "distance_Å": 6.41, "neighbours": 2, "spins": "opposed", "J_meV": -0.71}, {"pair": "Cr–Cr", "distance_Å": 8.99, "neighbours": 2, "spins": "parallel", "J_meV": -0.03}]}, "structure": {"cell": {"a": 4.536, "c": 8.993}, "sites": [["Cr", "2a", 0, 0, 0], ["Ge", "2a", 0, 0, 0.3327], ["Sb", "2a", 0, 0, 0.6668], ["O", "4c", 0.19, 0.19, 0.1725], ["O", "4c", 0.1914, 0.1914, 0.494], ["O", "4c", 0.2018, 0.2018, 0.8328]], "relaxed_in": "r²SCAN+U (U = 1 eV on Cr)", "starting_structure": "a calculated one from the Materials Project"}, "ground_state": {"method": "r²SCAN+U", "program": "dft", "energy_above_hull_meV_per_atom": 0, "magnetic_order": "antiferromagnetic"}, "notes_on_the_results": {"notes": ["They are fitted to E = −Σ J e·e over pairs of unit vectors, so a positive J favours parallel spins. There are 5 couplings, out to 9.0 Å, which take in those of longer bonds. The fit has no separate term for 3 bonds within that reach. The fit misses the energies by 0.01 meV per spin, where those energies span 2.2 meV per spin.", "All of one atom's couplings add up to: Cr +1.37 meV. In such a sum each counts as positive where it favours this order. In the model, parallel spins lie 2.1 meV per spin above this order, with the structure held.", "Cooled in UppASD, the model ends in a spiral or canted state, 0.07 meV per spin below this order. That gain is 9.7% of the cooled state's energy. In that state the Cr–Cr pairs at 5.52 Å that are opposed in this order have a mean cosine of 0.00, and the Cr–Cr pairs at 5.52 Å that are parallel in this order have a mean cosine of 0.00.", "In a classical Monte Carlo (UppASD) the cooled state orders at 0.84 K, against 5.8 K in mean field. Since that state isn't the collinear order that was calculated, neither of its temperatures is given as a value. Many other orders have almost the same energy, and the order in which the simulated sample began may only be frozen in, so the Monte Carlo's figure is an upper bound."]}, "run_times": {"this_property": ["r²SCAN+U single point, 5 runs (36 atoms, spin-polarised): from 15 s (24 k-points) to 27 s (32 k-points) on 16 vCPUs (AMD EPYC), summing to 96 s.", "r²SCAN+U single point, 9 runs (spin-polarised): from 20 s (18 atoms, 75 k-points) to 54 s (36 atoms, 24 k-points) on 4 vCPUs (AMD EPYC), summing to 5.0 min.", "UppASD, classical Heisenberg Monte Carlo temperature scan with the model's ground state (4 spins and 32 couplings per cell, supercells of some thousands of spins): 23 s on 16 vCPUs (Intel Xeon).", "Together these used 52 vCPU-minutes."]}}